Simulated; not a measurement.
{"formula": "Sc2Pt2Si", "space_group": "C2/c", "property": "optical response and colour of a metal", "method": {"name": "r²SCAN", "program": "dft", "known_error": "In our tests on 21 metals, its reflectance near 633 nm missed the measured one by 4 percentage points in the median, but by 19 to 28 in copper, TiN and AuAl₂, and in an earlier test by 38 in VN."}, "notes": ["The spectrum is that of independent particles, without local fields or spin–orbit coupling. The free electrons' damping isn't calculated, but taken as 0.1 eV. The transitions between bands are smeared by 0.1 eV, and their lifetimes, which would smooth peaks and dips, are left out.", "A reflectance is a flat surface's at normal incidence, and the colour is that of its mirror reflection in daylight. They and ε are means over polarisations. The film is free-standing and has that mean ε, and the sunlight is AM1.5G. The sphere is far smaller than the wavelength, and a value for a range is a mean over photon energy. The dip is the lowest clear local minimum from 390 to 750 nm, and its place is only rough.", "The lowest plasmon is taken as the first energy at which ε₁ rises through zero with an ε₂ under 2, or under 5 if that zero is sharp. The strongest peak of energy loss can lie far higher. Over 8 eV ε₁ often grazes zero, so the plasmon can be many eV wide, and another zero could have counted. Its energy hasn't been tested against measurement."], "structure": {"cell": {"a": 9.393, "b": 5.536, "c": 6.991, "beta": 107.33}, "sites": [["Sc", "8f", 0.1556, 0.1147, 0.1522], ["Pt", "8f", 0.1246, 0.3808, 0.4821], ["Si", "4e", 0, 0.7043, 0.25]], "relaxed_in": "r²SCAN", "starting_structure": "a calculated one from the Alexandria database"}, "values": {"unscreened_plasma_energy_of_free_electrons_eV": 2.36, "least_unscreened_plasma_energy_over_polarisations_eV": 1.83, "polarisation_of_plasmon_and_onset": "in the direction in which the crystal conducts best", "lowest_plasmon_eV": 14.57, "interband_onset_eV": null, "reflectance_percent": {"450 nm": 42, "550 nm": 48, "633 nm": 54, "650 nm": 54}, "permittivity_at_633_nm": {"ε1": -0.79, "ε2": 17}, "dip_in_reflectance": {"wavelength_nm": 400, "reflectance_percent": 40}, "interband_ε2": {"0.5 eV": 77, "0.75 eV": 58, "1 eV": 35, "1.25 eV": 28, "1.5 eV": 21, "2 eV": 17, "3 eV": 11, "5 eV": 9.7}, "plasmonic_quality_−ε1/ε2_at_633_nm": 0.05, "colour_CIELAB": {"L*": 75, "a*": 2, "b*": 7, "C*": 7}, "sunlight_absorbed_by_an_opaque_piece_percent": 45, "daylight_through_a_10_nm_film_percent": 30, "width_of_hyperbolic_range_eV": 0.0, "absorption_of_a_small_sphere_in_water_um2_per_um3": {"400 to 700 nm": 17, "700 to 1350 nm": 5.4}, "mean_interband_ε2_from_800_to_2500_nm": 42}, "ground_state": {"method": "r²SCAN", "program": "dft", "energy_above_hull_meV_per_atom": 90, "magnetic_order": "none"}, "notes_on_the_results": {"notes": ["The free electrons' plasma energy is 2.36 eV (2.6 along b, 2.6 at 23° from c and 1.8 at 40° from a). The plasmon is given for light polarised in the direction in which the crystal conducts best. That polarisation's ε₁ first rises through zero at 0.51 eV, but with an ε₂ of 72 that is too damped to count as a plasmon. The lowest zero that is sharp, or has little loss, is the plasmon at 14.57 eV.", "For light polarised in the direction in which the crystal conducts best, the ε₂ of the transitions between bands is already over 1 at 0.3 eV, the lowest energy that is looked at, so no onset is given. A clear window, in which it stays under 1 just above the plasmon, is looked for only where the plasmon lies under 5 eV.", "At 633 nm, by axis, ε is −7.6 + 18i perpendicular to the ab plane, −1.9 + 17i along b and 7.0 + 18i along a. Depending on the polarisation, the reflectance runs from 47 to 61%, a contrast of 14 points.", "The absorption of a small sphere of it in water has no strong, clear peak between 0.5 and 5 eV, but rises to 53 μm² per μm³ by 5 eV. The sphere's plasmon needs ε₁ near −3.5 and a small ε₂.", "From 0.60 eV to 2.65 eV, ε₁ is negative for one polarisation and positive for another, and that is the widest of several such stretches. But to count as hyperbolic it has to be larger in size than ε₂ in both, and no such range is 0.05 eV wide. Within that stretch it comes nearest at 1.08 eV, where ε is −20 + 39i at 9° from c and 13 + 26i nearly perpendicular to the bc plane."]}, "run_times": {"this_property": ["r²SCAN single point with independent-particle optics (10 atoms, 384 k-points, 155 bands, k·p interpolation between the k-points): 67 s on 16 vCPUs (AMD EPYC)."]}}